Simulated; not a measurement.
{"formula": "K3Au5In", "space_group": "Imma", "property": "electric field gradients and quadrupole couplings", "method": {"name": "r²SCAN", "program": "dft", "known_error": "These runs use's own PAW data, which differ from the ground state's."}, "notes": ["The gradients are for atoms at rest. Vzz is the tensor's principal value of largest size. A coupling is the size of eQVzz/h, for the isotope's tabulated quadrupole moment Q (Stone, IAEA, INDC(NDS)-0833, 2021). A site's number counts its element's sites in the structure's order.", "Spin–orbit coupling is left out, which can move the gradients at and beside Au and In. In our tests it moved some heavy elements' by next to nothing, and Bi's in Bi₂Se₃ by over half."], "caution": "Some of these results are doubtful; see the notes after them.", "values": {"sites": {"K1": {"Vzz_1e21_V_per_m2": -0.38, "asymmetry": 0.72, "isotope": "39K", "quadrupole_coupling_size_MHz": 0.553, "highest_NQR_line_MHz": 0.299}, "K2": {"Vzz_1e21_V_per_m2": 0.2, "asymmetry": 0.82, "isotope": "39K", "quadrupole_coupling_size_MHz": 0.293, "highest_NQR_line_MHz": 0.162}, "Au1": {"Vzz_1e21_V_per_m2": -28.4, "asymmetry": 0.2, "Vzz_axis": "at 31° to its shortest bond (to Au)", "isotope": "197Au", "quadrupole_coupling_size_MHz": 375, "highest_NQR_line_MHz": 189}, "Au2": {"Vzz_1e21_V_per_m2": -27.3, "asymmetry": 0.04, "Vzz_axis": "at 31° to its shortest bond (to Au)", "isotope": "197Au", "quadrupole_coupling_size_MHz": 361, "highest_NQR_line_MHz": 181}, "Au3": {"Vzz_1e21_V_per_m2": -32.3, "asymmetry": 0.03, "Vzz_axis": "towards a neighbouring In", "isotope": "197Au", "quadrupole_coupling_size_MHz": 427, "highest_NQR_line_MHz": 214}, "In": {"Vzz_1e21_V_per_m2": 5.91, "asymmetry": 0.97, "isotope": "115In", "quadrupole_coupling_size_MHz": 110, "highest_NQR_line_MHz": 16.9}}}, "structure": {"cell": {"a": 5.58, "b": 19.774, "c": 8.469}, "sites": [["K", "4e", 0, 0.25, 0.379], ["K", "8h", 0, 0.0869, 0.6222], ["Au", "4a", 0, 0, 0], ["Au", "8g", 0.25, 0.0631, 0.25], ["Au", "8h", 0, 0.145, 0.037], ["In", "4e", 0, 0.25, 0.8365]], "relaxed_in": "r²SCAN", "starting_structure": "a measured one from the Crystallography Open Database"}, "ground_state": {"method": "r²SCAN", "program": "dft", "energy_above_hull_meV_per_atom": 0, "magnetic_order": "none"}, "notes_on_the_results": {"notes": ["By Löwdin's projections in the DFT code, Au1's d orbitals hold 9.82 electrons, and dxy + dx²−y² − (dxz + dyz)/2 − dz² is +0.07, with z along the axis of Vzz; Au2's d orbitals hold 9.79 electrons, and dxy + dx²−y² − (dxz + dyz)/2 − dz² is +0.07, with z along the axis of Vzz; Au3's d orbitals hold 9.81 electrons, and dxy + dx²−y² − (dxz + dyz)/2 − dz² is +0.09, with z along the axis of Vzz. These counts move charge from anions to cations, so they compare only between sites with like neighbours, and to about 0.03 electron. A positive imbalance makes Vzz more positive, but uneven p orbitals, which aren't counted, often outweigh it.", "The gradient at Au1, Au2 and Au3 is less sure than the known error says. Those of linear gold(I) were 11 to 38% too small, and those of square-planar gold(III) up to 1.9 mm/s off, most of all where the measured one is near zero.", "At K1, K2 and In, a coarser mesh of k-points may change the gradient by up to a quarter, or by 0.04 × 10²¹ V/m² where it is small.", "Where the asymmetry is near 1, Vzz's sign and axis say little."]}, "run_times": {"this_property": ["r²SCAN single point with electric field gradients (18 atoms, 480 k-points): 51 s on 16 vCPUs (Intel Xeon).", "r²SCAN single point with electric field gradients on a coarser k-mesh as a check (18 atoms, 200 k-points): 1.9 min on 4 vCPUs (Intel Xeon).", "r²SCAN single point (18 atoms, 200 k-points): 25 s on 16 vCPUs (AMD EPYC).", "Together these used 28 vCPU-minutes."]}}